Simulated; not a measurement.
{"formula": "Bi2Te", "space_group": "P-3m1", "property": "optical response and colour of a metal", "method": {"name": "r²SCAN+rVV10", "program": "dft", "known_error": "In our tests on 21 metals, its reflectance near 633 nm missed the measured one by 4 percentage points in the median, but by 19 to 28 in copper, TiN and AuAl₂, and in an earlier test by 38 in VN."}, "notes": ["The spectrum is that of independent particles, without local fields or spin–orbit coupling. The free electrons' damping isn't calculated, but taken as 0.1 eV. The transitions between bands are smeared by 0.1 eV, and their lifetimes, which would smooth peaks and dips, are left out.", "A reflectance is a flat surface's at normal incidence, and the colour is that of its mirror reflection in daylight. They and ε are means over polarisations. The film is free-standing and has that mean ε, and the sunlight is AM1.5G. The sphere is far smaller than the wavelength, and a value for a range is a mean over photon energy.", "Local fields would change ε most for light polarised perpendicular to its layers."], "caution": "Some of these results are doubtful; see the notes after them.", "values": {"unscreened_plasma_energy_of_free_electrons_eV": null, "polarisation_of_plasmon_and_onset": "none, as they are those of the mean ε", "lowest_plasmon_eV": null, "interband_onset_eV": null, "reflectance_percent": {"450 nm": 74, "550 nm": 72, "633 nm": 67, "650 nm": 66}, "permittivity_at_633_nm": {"ε1": 5.5, "ε2": 50}, "interband_ε2": {"0.5 eV": 43, "0.75 eV": 39, "1 eV": 38, "1.25 eV": 39, "1.5 eV": 41, "2 eV": 51, "3 eV": 14, "5 eV": 2.7}, "colour_CIELAB": {"L*": 88, "a*": -3, "b*": -3, "C*": 4}, "sunlight_absorbed_by_an_opaque_piece_percent": 34, "daylight_through_a_10_nm_film_percent": 8, "width_of_hyperbolic_range_eV": 0.0, "absorption_of_a_small_sphere_in_water_um2_per_um3": {"400 to 700 nm": 7.2, "700 to 1350 nm": 2.4}, "mean_interband_ε2_from_800_to_2500_nm": 39}, "structure": {"cell": {"a": 4.466, "c": 18.233}, "sites": [["Bi", "2c", 0, 0, 0.3412], ["Bi", "2d", "1/3", "2/3", 0.1091], ["Bi", "2d", "1/3", "2/3", 0.4308], ["Te", "1a", 0, 0, 0], ["Te", "2d", "1/3", "2/3", 0.7984]], "relaxed_in": "r²SCAN+rVV10", "starting_structure": "a calculated one from the Alexandria database"}, "ground_state": {"method": "r²SCAN+rVV10", "program": "dft", "energy_above_hull_meV_per_atom": 5, "magnetic_order": "none"}, "notes_on_the_results": {"notes": ["In this method it is a semimetal, whose few free carriers depend on how the Fermi level is smeared. Their plasma energy comes out about 1.0 eV (1.1 across c and 0.5 along c), which is too rough to count as a value, and the plasmon gets none either.", "Up to 8 eV, the mean ε₂ of the transitions between bands has local peaks of 51 at 2.0 eV and 5.4 at 7.3 eV. It is already over 1 at 0.3 eV, the lowest energy that is looked at, so no onset is given.", "At 633 nm, by axis, ε is −2.7 + 46i across c and 22 + 58i along c.", "The absorption of a small sphere of it in water has no strong, clear peak between 0.5 and 5 eV, but rises to 196 μm² per μm³ by 5 eV. The sphere's plasmon needs ε₁ near −3.5 and a small ε₂.", "From 1.87 eV to 2.14 eV, ε₁ is negative for one polarisation and positive for another, and that is the widest of several such stretches. But to count as hyperbolic it has to be larger in size than ε₂ in both, and no such range is 0.05 eV wide. Within that stretch it comes nearest at 2.06 eV, where ε is −7.1 + 45i across c and 9.8 + 61i along c.", "The remaining notes are on the crystal's structure and ground state.", "The ground state's bands, in r²SCAN+rVV10, touch or overlap only slightly, and that functional can close a real gap."]}, "run_times": {"this_property": ["r²SCAN+rVV10 single point with independent-particle optics (9 atoms, 144 k-points, 84 empty bands): 18 min on 4 vCPUs (AMD EPYC)."]}}